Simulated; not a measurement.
{"material": "amorphous SiO₂/largely crystalline HfO₂ with an oxide layer of 75% Sc and 25% Ag", "family": "dipole layers between amorphous silica and largely crystalline hafnia", "design": {"dopant": "Sc", "codopant": "Ag", "share": 25}, "added_cations_1e14_per_cm2": {"Ag": 1.81, "Sc": 5.44}, "method": "Learned potentials made this structure. NEP89 quenched the two films, and PET-MAD relaxed them, and then, with every mass set to 25 u, melted the middle of the stack at 5000 K, held it at 3200 K for 4.5 ps, cooled it to 1400 K in 9 ps and then to 100 K, and relaxed it. r²SCAN at 500 eV (PAW, Γ point, dipole correction) then relaxed it for up to 12 steps, towards 0.12 eV/Å. Atoms tagged 0 stayed where the potentials put them, and those tagged 2 moved as one body. The undoped stacks' and crystalline oxides' values were calculated beforehand in the DFT code, with the same PAW files. A threshold shift is the vacuum step of a blank, which is the same stack with a layer of HfO₂, less this stack's.", "check_against_measurements": "This method missed its check: for six elements, differences between mean shifts were 0.32 V off, where 0.25 was allowed and predicting no change gives 0.44. That supports a large change's direction, and not its size. The other quantities are unchecked. No measured shift was compared for Ag. Measured with Sc alone, in other stacks: −0.05 V for a whole film of its oxide, with fixed charge taken out (Adachi et al., ECS Transactions 11(4), 157, 2007).", "limits": "There is no silicon channel, gate metal or fixed charge, and the layer was put at the interface by hand. The potentials have no explicit long-range electrostatics. PET-MAD's energies favour large dipoles more than r²SCAN's do, so it probably exaggerates differences between layers. The slab's free faces can set its gap. The melt's height is fixed by an assumed volume for each oxide, which the added thickness mostly repeats.", "note": "This is one small glass. Its step scatters from glass to glass by 0.6 to 1.2 V, depending on the layer, so only the mean of many is a prediction. A state's shares are as the DFT code divides it among the atoms, and another division would give other shares.", "zero_of_the_shifts": "The blank only adds HfO₂ to HfO₂, which should shift nothing, yet its vacuum step lies 0.26 ± 0.05 V from that of the stack with no layer, for an unknown cause. So the zero of these shifts is unsure by about that much, and those from the blank were mostly more negative than the measured ones.", "threshold_shift_of_all_cells_V": {"mean": -0.388, "standard_error": 0.074, "cells": 125, "mean_from_the_stack_with_no_layer": -0.122}, "r2SCAN": {"vacuum_step_hafnia_less_silica_eV": -0.548, "slab_gap_eV": 3.125, "highest_filled_state_shares": {"O": 0.39, "Si": 0.0, "Hf": 0.04, "Sc": 0.0, "Ag": 0.56}, "lowest_empty_state_shares": {"O": 0.5, "Si": 0.02, "Hf": 0.15, "Sc": 0.13, "Ag": 0.2}, "threshold_shift_V": -1.306, "largest_force_left_eV_per_angstrom": 0.071, "dopants": {"Ag": {"effective_coordination_number": 2.53, "oxygen_bond_angstrom": 2.183, "share_of_its_oxygens_on_Si": 0.2, "share_of_its_oxygens_on_Hf": 0.8}, "Sc": {"effective_coordination_number": 5.02, "oxygen_bond_angstrom": 2.094, "share_of_its_oxygens_on_Si": 0.43, "share_of_its_oxygens_on_Hf": 0.71}}, "Si_O_Si_bridges": 42, "oxygens_on_one_Si": 12, "O_O_bonds": 0}, "structure_from_the_learned_potentials": {"cell_angstrom": [10.5, 10.5, 29.0], "elements": "O O O O O O O O O O Si O O Si O Si O Si Si Si O O Si O Si Si O O O O O O O O O Si Si Si Si O O O O Si Si Si Si O O O O O O Si O Si Si Si O Si Si O O O Si O O O O O O O Hf O O Hf O O O Hf Hf O Hf O Hf Hf Hf Hf O Hf O O Hf O O O Hf Hf Hf O O O O O O O O O O O O Hf Hf O Hf Hf O O O Hf O O Hf O O O O O Hf O O O O O O Hf O O Hf O O O O Hf O O Sc O Ag Sc O O O O Ag O Sc O Sc Sc Sc O", "tags": "000000101001100110010111001110000001011111110011010100101011101010111111111211222211112211212122112222211112221211221211111121212122122122112222111111111111111111", "positions_angstrom": [[5.554, 1.892, 6.406], [6.562, 4.452, 5.898], [10.26, 9.547, 7.844], [0.335, 1.472, 8.962], [4.855, 10.169, 7.771], [3.696, 0.195, 5.43], [9.316, 3.807, 12.282], [0.95, 10.071, 5.517], [8.793, 9.771, 18.821], [6.982, 8.707, 7.872], [5.445, 3.518, 6.7], [7.856, 4.639, 19.337], [4.808, 0.805, 11.626], [2.313, 3.588, 6.334], [0.058, 5.784, 8.109], [3.396, 7.173, 9.635], [0.863, 4.564, 13.581], [0.138, 5.9, 6.495], [1.889, 1.726, 8.566], [10.476, 0.64, 15.958], [4.656, 7.613, 8.676], [1.96, 7.391, 8.868], [0.008, 6.968, 11.588], [7.939, 3.842, 9.995], [2.177, 0.62, 5.89], [10.296, 10.442, 9.172], [6.772, 3.965, 12.462], [2.927, 2.477, 12.516], [7.944, 1.761, 11.605], [8.821, 9.131, 5.813], [3.919, 3.954, 6.243], [5.776, 3.847, 8.29], [0.394, 7.495, 6.145], [2.238, 0.575, 7.499], [6.264, 9.827, 5.63], [5.648, 9.921, 11.669], [7.304, 8.705, 6.258], [3.729, 1.966, 11.191], [0.628, 6.608, 9.352], [6.306, 6.284, 13.814], [8.845, 10.477, 9.927], [0.825, 8.163, 12.34], [9.497, 6.352, 12.674], [4.636, 4.811, 10.62], [7.601, 5.665, 6.34], [6.919, 4.729, 9.094], [8.524, 0.277, 11.497], [3.35, 7.835, 11.089], [7.612, 5.646, 7.963], [6.045, 5.509, 10.206], [9.173, 5.46, 5.894], [9.877, 10.448, 12.352], [2.057, 3.175, 7.882], [10.387, 9.056, 6.301], [0.862, 9.881, 10.303], [5.102, 0.3, 6.286], [5.742, 4.886, 13.297], [5.566, 8.991, 8.636], [0.95, 5.849, 10.817], [0.821, 9.779, 11.921], [7.966, 3.362, 11.557], [7.103, 7.134, 5.804], [4.474, 5.157, 12.219], [1.957, 2.213, 5.468], [9.801, 4.887, 13.365], [1.336, 4.87, 5.984], [5.8, 9.433, 10.148], [5.101, 8.901, 12.789], [4.605, 3.207, 10.59], [9.944, 7.508, 10.13], [2.789, 1.556, 9.918], [7.283, 9.889, 12.148], [4.341, 3.153, 16.276], [1.209, 1.95, 19.939], [6.04, 2.863, 17.32], [1.33, 7.318, 22.038], [3.527, 10.271, 18.262], [10.16, 3.77, 17.507], [8.33, 5.952, 23.513], [10.081, 4.653, 23.142], [4.833, 2.068, 22.04], [4.833, 5.949, 23.51], [10.198, 4.456, 19.342], [8.393, 2.071, 19.828], [3.047, 1.48, 19.206], [7.967, 9.123, 16.739], [6.579, 9.901, 23.14], [6.583, 4.656, 23.14], [1.674, 4.627, 19.458], [4.665, 9.921, 16.382], [6.579, 8.429, 21.748], [9.983, 6.16, 18.505], [1.33, 2.067, 22.042], [1.424, 7.304, 20.005], [1.329, 8.758, 23.563], [8.328, 0.7, 23.517], [0.519, 3.863, 15.741], [10.037, 0.759, 19.314], [10.078, 9.903, 23.14], [3.081, 3.178, 21.756], [10.081, 3.179, 21.754], [8.327, 8.758, 23.56], [4.834, 3.509, 23.567], [3.123, 2.711, 17.767], [4.079, 1.149, 15.5], [4.863, 2.044, 19.932], [4.764, 7.267, 19.918], [4.827, 0.699, 23.512], [10.081, 8.428, 21.75], [3.08, 8.43, 21.75], [1.296, 10.353, 15.438], [8.33, 7.317, 22.035], [3.316, 5.682, 19.334], [3.897, 5.188, 16.724], [4.83, 7.317, 22.036], [3.082, 4.653, 23.142], [2.953, 7.262, 18.025], [1.331, 5.948, 23.511], [4.943, 4.034, 14.411], [6.537, 3.093, 19.192], [9.891, 8.244, 17.184], [8.981, 0.053, 15.813], [2.764, 6.701, 16.055], [2.468, 3.309, 15.164], [8.331, 3.51, 23.567], [7.384, 6.947, 17.53], [10.078, 5.9, 21.555], [8.363, 7.74, 15.184], [8.331, 2.066, 22.042], [6.192, 9.675, 17.671], [1.33, 3.506, 23.57], [3.073, 0.651, 21.556], [6.329, 9.365, 15.275], [3.08, 5.902, 21.556], [10.076, 0.65, 21.557], [10.072, 8.091, 19.178], [4.83, 8.757, 23.564], [6.578, 0.651, 21.556], [6.702, 6.32, 19.336], [8.267, 7.421, 20.01], [1.327, 0.698, 23.514], [6.582, 5.901, 21.553], [6.583, 3.18, 21.753], [3.079, 9.904, 23.141], [5.192, 4.757, 19.282], [0.194, 1.995, 14.992], [2.756, 8.722, 19.429], [2.121, 10.234, 12.763], [6.43, 10.189, 19.666], [2.848, 4.388, 13.471], [2.938, 6.422, 14.001], [3.499, 5.534, 9.762], [0.948, 9.702, 19.429], [0.94, 5.907, 16.09], [5.909, 6.098, 16.193], [0.159, 1.11, 17.497], [6.977, 8.203, 13.877], [9.27, 4.796, 14.902], [3.186, 8.195, 13.027], [2.232, 1.214, 14.365], [9.383, 6.456, 16.5], [3.59, 8.501, 15.49]]}, "structure_after_r2SCAN": {"cell_angstrom": [10.5, 10.5, 29.0], "elements": "O O O O O O O O O O Si O O Si O Si O Si Si Si O O Si O Si Si O O O O O O O O O Si Si Si Si O O O O Si Si Si Si O O O O O O Si O Si Si Si O Si Si O O O Si O O O O O O O Hf O O Hf O O O Hf Hf O Hf O Hf Hf Hf Hf O Hf O O Hf O O O Hf Hf Hf O O O O O O O O O O O O Hf Hf O Hf Hf O O O Hf O O Hf O O O O O Hf O O O O O O Hf O O Hf O O O O Hf O O Sc O Ag Sc O O O O Ag O Sc O Sc Sc Sc O", "tags": "000000101001100110010111001110000001011111110011010100101011101010111111111211222211112211212122112222211112221211221211111121212122122122112222111111111111111111", "positions_angstrom": [[5.554, 1.892, 6.406], [6.562, 4.452, 5.898], [10.26, 9.547, 7.844], [0.335, 1.472, 8.962], [4.855, 10.169, 7.771], [3.696, 0.195, 5.43], [9.285, 3.828, 12.281], [0.95, 10.071, 5.517], [8.765, 10.122, 18.567], [6.982, 8.707, 7.872], [5.445, 3.518, 6.7], [7.769, 5.01, 19.164], [4.83, 0.894, 11.586], [2.313, 3.588, 6.334], [0.058, 5.784, 8.109], [3.36, 7.217, 9.603], [0.81, 4.742, 13.493], [0.138, 5.9, 6.495], [1.889, 1.726, 8.566], [10.37, 0.892, 15.726], [4.656, 7.613, 8.676], [1.938, 7.431, 8.807], [-0.05, 7.029, 11.542], [7.937, 3.861, 9.992], [2.177, 0.62, 5.89], [10.296, 10.442, 9.172], [6.73, 4.025, 12.423], [2.901, 2.565, 12.438], [7.895, 1.799, 11.58], [8.821, 9.131, 5.813], [3.919, 3.954, 6.243], [5.776, 3.847, 8.29], [0.394, 7.495, 6.145], [2.238, 0.575, 7.499], [6.264, 9.827, 5.63], [5.649, 10.002, 11.622], [7.304, 8.705, 6.258], [3.732, 2.033, 11.148], [0.617, 6.655, 9.325], [6.296, 6.369, 13.741], [8.837, 10.507, 9.905], [0.73, 8.22, 12.332], [9.375, 6.4, 12.553], [4.614, 4.877, 10.557], [7.601, 5.665, 6.34], [6.919, 4.729, 9.094], [8.517, 0.335, 11.468], [3.3, 7.906, 11.031], [7.612, 5.646, 7.963], [6.035, 5.556, 10.156], [9.173, 5.46, 5.894], [9.875, 10.538, 12.314], [2.057, 3.175, 7.882], [10.387, 9.056, 6.301], [0.859, 9.871, 10.28], [5.102, 0.3, 6.286], [5.705, 4.99, 13.219], [5.566, 8.991, 8.636], [0.935, 5.924, 10.799], [0.796, 9.823, 11.898], [7.934, 3.397, 11.558], [7.103, 7.134, 5.804], [4.454, 5.272, 12.134], [1.957, 2.213, 5.468], [9.737, 4.977, 13.308], [1.336, 4.87, 5.984], [5.815, 9.487, 10.119], [5.089, 8.972, 12.708], [4.591, 3.275, 10.542], [9.914, 7.552, 10.066], [2.802, 1.561, 9.897], [7.281, 9.939, 12.106], [4.279, 3.329, 16.137], [1.128, 2.328, 19.718], [5.993, 3.152, 17.16], [1.259, 7.711, 21.815], [3.495, 10.562, 18.056], [10.051, 4.058, 17.426], [8.259, 6.346, 23.291], [10.009, 5.046, 22.92], [4.762, 2.462, 21.818], [4.762, 6.343, 23.287], [10.114, 4.788, 19.231], [8.337, 2.45, 19.62], [2.964, 1.748, 19.034], [7.915, 9.363, 16.554], [6.507, 10.295, 22.917], [6.512, 5.05, 22.918], [1.599, 4.981, 19.285], [4.61, 10.088, 16.204], [6.508, 8.822, 21.525], [9.927, 6.488, 18.368], [1.258, 2.46, 21.819], [1.376, 7.669, 19.781], [1.258, 9.151, 23.34], [8.257, 1.093, 23.294], [0.467, 4.006, 15.691], [9.983, 1.123, 19.071], [10.007, 10.297, 22.918], [3.01, 3.572, 21.533], [10.009, 3.572, 21.532], [8.256, 9.152, 23.337], [4.763, 3.903, 23.344], [2.997, 2.968, 17.592], [4.04, 1.33, 15.368], [4.769, 2.406, 19.717], [4.672, 7.652, 19.702], [4.756, 1.093, 23.29], [10.009, 8.822, 21.528], [3.009, 8.824, 21.528], [1.184, 10.56, 15.272], [8.259, 7.71, 21.812], [3.244, 6.007, 19.161], [3.817, 5.39, 16.551], [4.758, 7.711, 21.813], [3.01, 5.046, 22.92], [2.911, 7.557, 17.806], [1.26, 6.342, 23.288], [4.864, 4.154, 14.303], [6.472, 3.444, 19.022], [9.85, 8.516, 16.987], [8.88, 0.307, 15.59], [2.691, 6.892, 15.893], [2.404, 3.455, 15.033], [8.26, 3.903, 23.344], [7.354, 7.226, 17.323], [10.006, 6.294, 21.332], [8.367, 7.941, 15.015], [8.259, 2.46, 21.819], [6.129, 9.87, 17.509], [1.258, 3.9, 23.347], [3.002, 1.045, 21.333], [6.275, 9.526, 15.114], [3.009, 6.295, 21.333], [10.005, 1.044, 21.334], [10.025, 8.438, 18.974], [4.759, 9.151, 23.341], [6.506, 1.045, 21.333], [6.627, 6.684, 19.136], [8.188, 7.811, 19.785], [1.256, 1.092, 23.292], [6.511, 6.295, 21.33], [6.512, 3.573, 21.53], [3.008, 10.298, 22.918], [5.12, 5.107, 19.112], [0.12, 2.22, 14.742], [2.742, 9.031, 19.208], [2.114, 10.297, 12.685], [6.368, 10.563, 19.448], [2.782, 4.532, 13.353], [2.899, 6.536, 13.875], [3.46, 5.574, 9.706], [0.915, 10.087, 19.205], [0.893, 6.064, 15.96], [5.808, 6.304, 16.156], [0.077, 1.474, 17.23], [6.949, 8.299, 13.756], [9.215, 4.932, 14.843], [3.18, 8.327, 12.984], [2.194, 1.393, 14.235], [9.358, 6.676, 16.361], [3.517, 8.697, 15.247]]}, "run_times": ["melt and quench of 2 cells with the learned potential PET-MAD, 64 runs (162 atoms): 1,986 to 4,595 s each on 4 vCPUs (AMD EPYC, Intel Xeon).", "r²SCAN relaxation, 125 runs (162 atoms): 136 to 668 s each on 16 vCPUs (AMD EPYC, Intel Xeon).", "HSE06 single point, 4 runs (162 atoms): 524 to 683 s each on 16 vCPUs (AMD EPYC)."]}